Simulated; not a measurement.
{"formula": "MgGe2O5", "space_group": "P-1", "property": "point defect", "of": {"defect": "Li on Mg's site"}, "method": {"name": "DD-RSH-CAM supercell at one k-point, with the atoms held where r²SCAN left them after a search in PBEsol, and corrected for its size", "program": "VASP 6.6.1, with our DFT code for the band gap and the permittivities, and pydefect 0.10.1 for the correction", "known_error": "Four deep acceptors' levels were 0.4 to 1.2 eV deeper than measured."}, "notes": ["Charges from +1 to −1 were calculated, in a supercell of 80 atoms whose images lie 9.6 Å apart. There, at one mean-value k-point, away from Γ, VASP relaxed nine defect structures with PBEsol, and then, with r²SCAN, the best at each charge that the defect held. A relaxation stops, often at its first step in the second functional, once it is predicted to gain under 4 meV more in the first or 8 meV in the second, and that gain is counted. One that runs out of steps may have up to 50 meV left. The size correction (after Kumagai and Oba) uses a static permittivity of 10.5 to 12.9 by axis.", "Only the nearest neighbours are listed, so longer bonds may be left out.", "In our tests on nine oxides of Zn, Cd or main-group metals, DD-RSH-CAM's gap was always wider than the measured one, by 0.7 eV on average. So this gap may be too wide, and levels may lie nearer one edge or both than is given.", "The remaining notes are on the crystal's structure and ground state.", "The gap in r²SCAN is typically 20 to 30% too narrow, by our tests."], "caution": "Some of these results are doubtful; see the notes after them.", "structure": {"cell": {"a": 5.081, "b": 5.491, "c": 6.727, "alpha": 105.87, "beta": 97.64, "gamma": 111.55}, "sites": [["Mg", "2i", 0.3628, 0.7321, 0.2604], ["Ge", "1a", 0, 0, 0], ["Ge", "1b", 0, 0, 0.5], ["Ge", "2i", 0.3083, 0.678, 0.7593], ["O", "2i", 0.0087, 0.356, 0.1507], ["O", "2i", 0.1215, 0.9542, 0.2504], ["O", "2i", 0.2847, 0.8559, 0.5776], ["O", "2i", 0.3122, 0.359, 0.6218], ["O", "2i", 0.408, 0.1965, 0.0045]], "relaxed_in": "r²SCAN", "starting_structure": "a guess, made by putting other elements into another crystal's structure, and relaxing or resizing it with learned potentials"}, "values": {"host_band_gap_eV": 6.41, "stable_charges": [0, -1], "further_charges_may_be_stable": true, "transition_levels": [{"charges": "0/-1", "above_valence_band_eV": 2.5, "below_conduction_band_eV": 3.91}]}, "ground_state": {"method": "r²SCAN", "program": "our DFT code", "energy_above_hull_meV_per_atom": 33, "magnetic_order": "none"}, "notes_on_the_results": {"notes": ["VASP then ran DD-RSH-CAM on three of the defect's structures and on the perfect cell, with the atoms held. Those are the states that were stable in r²SCAN or might become so, and the hybrid hasn't tested any other charge. The valence-band top is the perfect cell's highest level, moved by r²SCAN's step from its k-point to the true top, and the gap of 6.4 eV is DD-RSH-CAM's by our DFT code. DD-RSH-CAM's share of exact exchange falls from 100% at short range to 28% at long range, which is the inverse of the crystal's electronic permittivity, and is half way between at 0.3 Å.", "As the Fermi level rises through the gap, the defect's charge goes from 0 to −1. (0/−1) lies 2.50 eV above the valence-band top and 3.91 eV below the conduction-band bottom. No positive state was found to be stable in the gap (but no starting structure put a second hole into the first one's distortion).", "Counting from the valence-band top, the study from r²SCAN's energies, in HSE06's gap of 4.7 eV, has (0/−1) at 1.42 eV. That puts (0/−1) 3.24 eV below HSE06's conduction-band bottom. That study's energy at a charge of 0 isn't plain r²SCAN's, whose self-interaction tends to spread a carrier. The trapped hole's energy is taken from its orbital, as calculated in the same structure without that carrier.", "At a charge of −1, it has 6 O at 1.98 to 2.42 Å, where Mg had 6 O at 2.02 to 2.30 Å. At a charge of 0, with one unpaired electron and 81% of the atoms' spin on one O, it has 6 O at 1.92 to 2.40 Å, where Mg had 6 O at 2.02 to 2.30 Å.", "At a charge of 0, DD-RSH-CAM leaves a force of 1.1 eV/Å, net of any in the perfect cell, on an atom, so that state might gain up to some tenths of an eV by relaxing. With self-interaction taken out, the study in r²SCAN traps a hole 1.42 eV from the valence-band top, at a charge of 0. Methods can differ by half an eV or more on such a carrier, even on one structure.", "The remaining notes are on the crystal's structure and ground state.", "Learned potentials relaxed some other structures of this formula and put them higher, and DFT didn't calculate them, so one may still be lower."]}, "run_times": {"this_property": ["Our DFT code, r²SCAN DFPT permittivity and Born charges with their ground state (16 atoms, 60 k-points, further k-points of its own for the field's response): 16 s on 16 vCPUs (AMD EPYC).", "Our DFT code, RPA@r²SCAN dielectric matrix at one q-point with its ground state (16 atoms, 4 k-points, 676 empty bands, 150 eV screening cutoff): 12 s on 16 vCPUs (AMD EPYC).", "Our DFT code, DD-RSH-CAM single point (16 atoms, 48 k-points): 45 s on 16 vCPUs (AMD EPYC).", "Our DFT code, DD-RSH-CAM's screened stand-in single point with band energies (16 atoms, 48 k-points, bands at 1 k-point): 51 s on 16 vCPUs (AMD EPYC).", "Our DFT code, r²SCAN single point (16 atoms, 60 k-points): 7 s on 4 vCPUs (AMD EPYC).", "Our DFT code, HSE06 single point with band energies (16 atoms, 48 k-points, bands at 1 k-point): 63 s on 16 vCPUs (AMD EPYC).", "Our DFT code, r²SCAN single point with band energies (16 atoms, 120 k-points, bands at 4 k-points): 7 s on 16 vCPUs (AMD EPYC).", "Our DFT code, r²SCAN DFPT Γ-point phonons, permittivity and Born charges with their ground state (16 atoms, 60 k-points, further k-points of its own for the field's response): 37 s on 16 vCPUs (AMD EPYC).", "pydefect, finite-size charge corrections, 20 runs: 2 to 4 s each on 4 vCPUs (AMD EPYC), summing to 53 s.", "Its runs, timed or not, include those on the perfect crystal, and the semilocal search for the defect's structures."]}}